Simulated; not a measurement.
{"formula": "B2CS", "space_group": "I-42d", "property": "electric field gradients and quadrupole couplings", "method": {"name": "r²SCAN", "program": "dft", "known_error": "In our tests on 74 crystals, 83 quadrupole couplings of various elements lay typically 10% from the measured ones, and within 25% four times in five, though small ones can be far off."}, "notes": ["The gradients are for atoms at rest. Vzz is the tensor's principal value of largest size. A coupling is the size of eQVzz/h, for the isotope's tabulated quadrupole moment Q (Stone, IAEA, INDC(NDS)-0833, 2021).", "The remaining notes are on the crystal's structure and ground state.", "The gap in r²SCAN is typically 20 to 30% too narrow, by our tests."], "structure": {"cell": {"a": 4.149, "c": 8.201}, "sites": [["B", "8d", 0.1853, 0.25, 0.125], ["C", "4a", 0, 0, 0], ["S", "4b", 0, 0, 0.5]], "relaxed_in": "r²SCAN", "starting_structure": "a calculated one from the Alexandria database"}, "values": {"sites": {"B": {"Vzz_1e21_V_per_m2": -2.2, "asymmetry": 0.54, "Vzz_axis": "at 28° to its shortest bond (to C)", "isotope": "11B", "quadrupole_coupling_size_MHz": 2.16, "highest_NQR_line_MHz": 1.13}, "C": {"Vzz_1e21_V_per_m2": 0.26, "asymmetry": 0.0}, "S": {"Vzz_1e21_V_per_m2": -1.56, "asymmetry": 0.0, "isotope": "33S", "quadrupole_coupling_size_MHz": 2.61, "highest_NQR_line_MHz": 1.31}}}, "ground_state": {"method": "r²SCAN", "program": "dft", "energy_above_hull_meV_per_atom": 75, "magnetic_order": "none"}, "notes_on_the_results": {"notes": ["By Löwdin's projections, B's p orbital along the axis of Vzz holds 0.87 electrons, and the two across it 0.68 each on average. These counts move charge from anions to cations, so they compare only between sites with like neighbours, and to about 0.03 electron. In our tests an imbalance of under 0.2 electron followed the gradient poorly."]}, "run_times": {"this_property": ["r²SCAN single point with electric field gradients (8 atoms, 600 k-points): 5 s on 4 vCPUs (AMD EPYC).", "r²SCAN single point (8 atoms, 600 k-points): 6 s on 4 vCPUs (AMD EPYC).", "Together these used 44 vCPU-seconds."]}}